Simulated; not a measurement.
{"formula": "BiSe2", "space_group": "C2/m", "property": "Seebeck coefficient against doping and temperature", "of": {"carriers": "holes"}, "method": {"name": "Boltzmann equation at a constant relaxation time, on HSE06's bands with spin–orbit coupling, as our own script fitted them to its levels and r²SCAN's", "program": "The DFT code and BoltzTraP2 26.3.1", "known_error": "In our tests on 16 doped crystals with gaps under 1 eV in r²SCAN, it missed 66 measured coefficients by 20 μV/K in the median, and nine in ten by under 70."}, "notes": ["BoltzTraP2 interpolated the bands from 648 k-points that symmetry leaves distinct, and misses further points near the edges by about 1 meV.", "The undoped values hang on the gap, and the coefficient above all on the assumption that electrons and holes have the same relaxation time. At 300 K they hold only for a perfect crystal, since a real one's defects can outnumber so few carriers.", "Each mass is that of one parabolic band with as many holes and the same conductivity or Seebeck coefficient. Those are of the holes alone, and count the undoped crystal's own among them.", "The values without an axis are for grains of all orientations side by side. In so low a symmetry the axes are the conductivity's principal ones, which are found anew at each doping and temperature.", "While one sign of carrier conducts, the coefficient depends on how the relaxation time changes with energy, and not on its length. The second set of values has scattering in proportion to the density of states, which in doped crystals missed measurements by more, nearly always falling short, and sometimes had the wrong sign.", "The highest power factor is sought among the dopings of 10¹⁷ to 10²¹ per cm³ that give the coefficient the carriers' own sign, and leave the Fermi level within 0.5 eV of the gap.", "Doping only moves the Fermi level in the static crystal's bands, which is crude at 10²¹ per cm³. Phonon drag and polarons are left out, and whether the crystal can be so doped or so heated isn't calculated.", "The remaining notes are on the crystal's structure and ground state.", "The ground state's two gaps alone don't show whether spin–orbit coupling has inverted the bands.", "Without spin–orbit coupling, the gap in r²SCAN+rVV10 of a compound of Pb, Bi or Po can be far wider than the real one, as it is in PbTe and Bi₂Te₃.", "With spin–orbit coupling a gap in r²SCAN+rVV10 is usually too narrow, unless the bands are inverted, so it needn't be nearer the real one than the gap without."], "caution": "Some of these results are doubtful; see the notes after them.", "values": {"net_doping_per_cm3": [1e+18, 1e+19, 1e+20, 1e+21], "seebeck_coefficient_microvolt_per_K": {"300 K": [487, 308, 173, 46], "600 K": [391, 436, 252, 92], "900 K": [-25, 311, 301, 128]}, "seebeck_coefficient_with_scattering_by_density_of_states_microvolt_per_K": {"300 K": [334, 153, 63, 6], "600 K": [-160, 280, 143, 37], "900 K": [-264, -152, 182, 65]}, "seebeck_coefficient_by_axis_microvolt_per_K": {"best conducting": {"300 K": [473, 295, 170, 42], "600 K": [417, 430, 247, 84], "900 K": [42, 339, 294, 119]}, "second": {"300 K": [516, 333, 180, 55], "600 K": [413, 450, 262, 105], "900 K": [-155, 348, 315, 143]}, "third": {"300 K": [491, 309, 169, 39], "600 K": [247, 424, 246, 82], "900 K": [85, 133, 288, 120]}}, "conductivity_over_relaxation_time_1e18_per_ohm_m_s": {"300 K": [0.064, 0.62, 5.7, 46], "600 K": [0.075, 0.54, 5.2, 42], "900 K": [0.5, 0.63, 4.6, 38]}, "conductivity_over_relaxation_time_by_axis_1e18_per_ohm_m_s": {"best conducting": {"300 K": [0.11, 1.1, 9.3, 73], "600 K": [0.12, 0.88, 8.4, 65], "900 K": [0.69, 0.97, 7.2, 58]}, "second": {"300 K": [0.054, 0.54, 5.7, 48], "600 K": [0.072, 0.54, 5.3, 47], "900 K": [0.57, 0.64, 4.9, 44]}, "third": {"300 K": [0.023, 0.23, 2.1, 16], "600 K": [0.033, 0.19, 1.8, 14], "900 K": [0.25, 0.29, 1.6, 12]}}, "undoped_seebeck_coefficient_microvolt_per_K": {"300 K": -283, "600 K": -122, "900 K": -74}, "undoped_seebeck_coefficient_with_scattering_by_density_of_states_microvolt_per_K": {"300 K": -615, "600 K": -382, "900 K": -264}, "undoped_seebeck_coefficient_by_axis_microvolt_per_K": {"best conducting": {"300 K": -218, "600 K": -70, "900 K": -8}, "second": {"300 K": -506, "600 K": -267, "900 K": -202}, "third": {"300 K": 159, "600 K": 94, "900 K": 55}}, "undoped_conductivity_over_relaxation_time_1e18_per_ohm_m_s": {"300 K": 0.00024, "600 K": 0.064, "900 K": 0.52}, "undoped_conductivity_over_relaxation_time_by_axis_1e18_per_ohm_m_s": {"best conducting": {"300 K": 0.00039, "600 K": 0.094, "900 K": 0.71}, "second": {"300 K": 0.00026, "600 K": 0.072, "900 K": 0.61}, "third": {"300 K": 7.4e-05, "600 K": 0.025, "900 K": 0.25}}, "undoped_carriers_of_each_sign_per_cm3": {"300 K": 1200000000000000.0, "600 K": 3.6e+17, "900 K": 3.5e+18}, "fermi_level_below_the_valence_band_top_eV": {"300 K": [-0.06, 0.0, 0.08, 0.25], "600 K": [-0.21, -0.09, 0.03, 0.23], "900 K": [-0.29, -0.21, -0.03, 0.2]}, "conductivity_mass_in_electron_masses": {"300 K": [0.44, 0.46, 0.49, 0.62], "600 K": [0.52, 0.53, 0.54, 0.67], "900 K": [0.61, 0.61, 0.62, 0.74]}, "seebeck_mass_in_electron_masses": {"300 K": [0.95, 1.1, 1.6, 1.6], "600 K": [1.5, 1.5, 1.6, 1.6], "900 K": [1.6, 1.6, 1.6, 1.6]}, "highest_power_factor_over_relaxation_time_1e10_W_per_m_K2_s": {"300 K": 19, "600 K": 43, "900 K": 65}, "doping_at_that_power_factor_per_cm3": {"300 K": 2e+20, "600 K": 4e+20, "900 K": 6e+20}, "seebeck_coefficient_at_that_power_factor_microvolt_per_K": {"300 K": 133, "600 K": 154, "900 K": 162}, "gap_of_these_bands_eV": 0.45}, "structure": {"cell": {"a": 11.213, "b": 4.103, "c": 8.035, "beta": 107.4}, "sites": [["Bi", "4i", 0.1013, 0, 0.3275], ["Se", "4i", 0.351, 0, 0.3911], ["Se", "4i", 0.3903, 0, 0.9299]], "relaxed_in": "r²SCAN+rVV10", "starting_structure": "a calculated one from the Alexandria database"}, "ground_state": {"method": "r²SCAN+rVV10", "program": "dft", "energy_above_hull_meV_per_atom": 37, "magnetic_order": "none"}, "notes_on_the_results": {"notes": ["The bands are r²SCAN's, corrected by a fit to HSE06's own levels at 52 k-points. Near the edges the fit misses a point that is left out of it by about 2 meV, on average.", "The bands have a gap of 0.45 eV, against a gap of 0.29 eV in r²SCAN with spin–orbit coupling. HSE06 was made self-consistent on a thin k-mesh, which can widen a narrow gap by about 0.05 eV.", "Within 0.3 eV of their top, the valence bands have maxima at the zone-boundary point k = (1, 0, −0.5) (one valley). Here k is in the reciprocal axes of the conventional cell. Valleys with a barrier of under 15 meV between them count as one.", "The undoped crystal's own electrons and holes change the coefficient by 10 μV/K or more up to 10¹⁸ per cm³ at 600 K and up to 10¹⁹ at 900 K, and the second set's often at heavier doping and lower temperature too. Those values, of which some even have their sign reversed, hang on the gap, and on giving electrons and holes the same relaxation time.", "The remaining notes are on the crystal's structure and ground state.", "The crystal's relaxation moved far from the starting structure.", "The crystal's relaxation began in space group P-1 with 6 atoms in the primitive cell, and ended within 0.03 Å of the higher symmetry of space group C2/m.", "Another structure of this formula, one from the Materials Project in space group C2/m too but with its atoms arranged differently, lies 22 meV per atom below the crystal."]}, "run_times": {"this_property": ["r²SCAN single point, 2 runs (6 atoms): 9 s (64 k-points) and 16 s (216 k-points) on 4 vCPUs (AMD EPYC).", "r²SCAN single point with band energies (6 atoms, 160 k-points, bands at 371 k-points): 13 s on 16 vCPUs (AMD EPYC).", "r²SCAN single point with band energies, 4 runs (6 atoms, 160 k-points): from 15 s (bands at 45 k-points) to 19 s (bands at 15 k-points) on 4 vCPUs (AMD EPYC), summing to 71 s.", "r²SCAN+SOC single point with band energies, 8 runs (6 atoms, 120 k-points): from 12 s (bands at 14 k-points) to 58 s (bands at 110 k-points) on 16 vCPUs, summing to 3.8 min.", "Gaussian-process model of a hybrid's correction to the bands, 3 runs: 2 s each on 4 vCPUs (Intel Xeon), summing to 6 s.", "HSE06+SOC single point with band energies, 2 runs (6 atoms, 24 k-points, light settings): 58 s (bands at 17 k-points) and 89 s (bands at 21 k-points) on 16 vCPUs.", "BoltzTraP2, band interpolation and Boltzmann transport (6 atoms, 5 bands, 648 irreducible k-points): 7 s on 4 vCPUs (Intel Xeon).", "BoltzTraP2, band interpolation and search for valleys (6 atoms, 5 bands, 648 irreducible k-points): 6 s on 4 vCPUs (Intel Xeon).", "Together these used 1.8 vCPU-hours."]}}